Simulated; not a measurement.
{"formula": "Mn2CoZn", "space_group": "P4mm", "property": "magnetic moments under pressure", "method": {"name": "r²SCAN, from cells of slightly less and more volume with the shape and atoms relaxed, at 0 K", "program": "dft", "known_error": "In our tests of r²SCAN on three strongly magnetic metals, the net moment's fall with pressure was within 12% of the measured one in two of them, but three times too small in YFe₂, and in 29 crystals whose d ln m/d ln V was 1 or more, another meta-GGA found no magnetic order in half, and typically differed by a factor of two in the rest."}, "notes": ["r²SCAN can give V, Cr or Mn moments that are too large, or that the real metal lacks, and may then make it far too soft. In one test, on ten metals in which a third or more of the atoms were of those elements and had at least 1 μB, three bulk moduli were 24 to 43% below the measured ones, and the rest within 18%.", "The remaining notes are on the crystal's structure and ground state.", "r²SCAN puts the magnetic metals Cr, Fe and Co too low in energy beside many of their compounds, so one that has been made can seem unstable, most of all where that element is among its competing phases.", "r²SCAN can give a metal moments that are too large, or that the real one lacks, and can choose the wrong order.", "r²SCAN's large moments on Mn made several metals' volumes over 5% too large in our tests."], "caution": "The crystal's structure or ground state is in some doubt; see the notes after the results.", "values": {"log_moment_slope_with_log_volume": 0.69, "hydrostatic_bulk_modulus_GPa": 108}, "structure": {"cell": {"a": 3.008, "c": 5.759}, "sites": [["Mn", "1a", 0, 0, 0], ["Mn", "1b", 0.5, 0.5, 0.263], ["Co", "1a", 0, 0, 0.4938], ["Zn", "1b", 0.5, 0.5, 0.723]], "relaxed_in": "r²SCAN", "starting_structure": "a calculated one from the Alexandria database"}, "ground_state": {"method": "r²SCAN", "program": "dft", "energy_above_hull_meV_per_atom": 77, "magnetic_order": "ferrimagnetic", "kind_of_order_is_decided_in_this_method": false}, "notes_on_the_results": {"notes": ["With 2% less and more volume (steps of 0.02 in ln V), and the shape and atoms relaxed, in the same magnetic order, the pressure changes by +2.27 and −2.06 GPa, which is a bulk modulus of 108 GPa. Each 1% of volume changes a by 0.28% and c by 0.43%.", "The integral of the spin density's size, which is 2.33 μB per atom, changes by −1.39% when squeezed and by +1.35% when stretched, so d ln m/d ln V is 0.69. The net moment changes by −0.007 and +0.009 μB per formula unit.", "The remaining notes are on the crystal's structure and ground state.", "The magnetic order is undecided, since the lowest states are too close to rank with confidence."]}, "run_times": {"this_property": ["r²SCAN relaxation in a fixed cell, 5 runs (4 atoms, 3,872 k-points, spin-polarised): from 9 s (1 step) to 33 s (4 steps) on 16 vCPUs, summing to 85 s."]}}